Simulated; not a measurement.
{"material": "amorphous Al₂O₃ on GaSb", "family": "amorphous insulators on silicon, germanium and other cubic channels", "design": {"channel": "GaSb", "host": "Al", "guest": "Al", "share": 0.2, "nitrogen": 0}, "what": "one periodic stack of amorphous Al₂O₃ and GaSb(001), with two interfaces", "formula": "Al74Ga48O123Sb40", "method": "A stack is periodic, with two abrupt interfaces on GaSb(001), and has no native oxide, interlayer, hydrogen or fixed charge. Both of the channel's faces end in Ga. The insulator has just enough extra anions to take the electrons of the faces' cut bonds. The insulator was melted and quenched between the faces by the learned potential PET-MAD, with every mass set to 25 u, under restraints that keep the channel whole, its back bonds free of anions, the anions apart and the film unpolarised. Then r²SCAN relaxed it for up to about eight steps at one k-point, with the channel's inner planes held, and lined up the two sides by the potentials at their atoms. The insulator's edges are medians over 6 cells of the glass alone, which PET-MAD quenched and r²SCAN relaxed. They are from PBE0 with 1/ε∞ of exact exchange, in one snapshot of PET-MAD's zero-point and 300 K vibrations. The channel's edges are HSE06's at r²SCAN's lattice, with the valence edge raised as spin–orbit coupling raises r²SCAN's. The code is our DFT code, but for the channel's lattice and spin–orbit shift and the glass's ε∞, which are VASP's.", "check_against_measurements": {"summary": "This method failed its check, against internal photoemission from one group on 12 channels and photoemission from seven groups on silicon. Between channels, a change in the insulator's conduction edge over the channel's valence edge was 0.68 eV off (root mean square), where 0.5 was allowed and predicting no change gives 0.70. A change of insulator was 0.69 eV off for electrons, against 0.64, and 0.87 for holes, against 0.92. Without silica, both were about twice as far off as predicting no change. Against internal photoemission, the conduction edges of insulators other than silica lay 0.5 eV too low on silicon, on average, and 0.5 eV too high on germanium. Barriers for holes were 0.7 eV too high on average, and Al₂O₃'s and HfO₂'s on silicon 0.9 to 2.3 eV too high. Nine of the alloy channels weren't compared, SiGe among them. The channel's gap, which the barrier for electrons subtracts, is unchecked, as are the density, the permittivity and the bonds.", "properties": {}}, "caveats": ["The potential feels no long-range field, and it sets where the ions near the interface end up, and so the interface's dipole. Melting eight pairs again in r²SCAN moved their mean barriers by up to 0.7 eV, and the standard errors leave that out.", "A stack has a gap if r²SCAN gives it over 0.3 eV at its one k-point. The others are averaged in, and the mean is unsound if they are the majority.", "By our own rule, a cell is partly crystallised if its cations' strongest Bragg peak is over half a perfect crystal's. Glassy ones have 0.15 to 0.4 of it, and some lie between.", "The hybrid's gaps of these glasses can miss those of real films by about 2 eV either way. Silica's is 9.9 eV against a measured 8.9 (Afanas'ev and Stesmans, 2000)."], "against_photoemission": "In this design's mean, the insulator's conduction edge over the channel's valence edge is 0.17 eV below one group's measured value, and the barrier for holes is 1.37 eV above what follows from that group's gap of the insulator.", "this_stack": {"electron_barrier_ev": 2.887, "hole_barrier_ev": 3.846, "r2scan_gap_at_one_k_point_ev": 1.046}, "mean_of_all_stacks": {"electron_barrier_ev": 2.362, "hole_barrier_ev": 4.372, "percent_with_a_gap": 100.0}, "partly_crystallised": false, "strongest_bragg_peak_of_the_cations": 0.181, "mean_atom_of_the_channel_faces": {"bonds_to_insulator_anions": 2.0, "bonds_to_insulator_cations": 0.688, "bonds_along_the_face": 0.0, "share_with_under_four_bonds": 0.125}, "largest_force_left_ev_angstrom": 0.029, "quench_ps": 13.8, "structure_from_learned_potential": {"lattice_angstrom": [[12.272, 0.0, 0.0], [0.0, 12.272, 0.0], [0.0, 0.0, 32.703]], "sites_fractional": [["Ga", 0.0326, 0.023, 0.4694], ["Ga", 0.2504, 0.2269, 0.4624], ["Ga", 0.0029, 0.4832, 0.4674], ["Ga", 0.2695, 0.7847, 0.4661], ["Ga", 0.4905, 0.9845, 0.4638], ["Ga", 0.7171, 0.2409, 0.4796], ["Ga", 0.5318, 0.5272, 0.4706], ["Ga", 0.7382, 0.7398, 0.4658], ["Sb", 0.1355, 0.3727, 0.4213], ["Sb", 0.3855, 0.1226, 0.4162], ["Sb", 0.1209, 0.8767, 0.4196], ["Sb", 0.3744, 0.625, 0.4269], ["Sb", 0.6227, 0.3729, 0.4245], ["Sb", 0.8711, 0.1323, 0.4312], ["Sb", 0.6353, 0.8799, 0.4201], ["Sb", 0.8813, 0.6217, 0.4242], ["Ga", 0.9955, 0.2478, 0.3775], ["Ga", 0.249, 0.9993, 0.3737], ["Ga", 0.9997, 0.7481, 0.375], ["Ga", 0.2553, 0.5049, 0.376], ["Ga", 0.5044, 0.2545, 0.3736], ["Ga", 0.7596, 0.0096, 0.3767], ["Ga", 0.4997, 0.7499, 0.3772], ["Ga", 0.7521, 0.4977, 0.3765], ["Sb", 0.125, 0.125, 0.3284], ["Sb", 0.375, 0.375, 0.3284], ["Sb", 0.125, 0.625, 0.3284], ["Sb", 0.375, 0.875, 0.3284], ["Sb", 0.625, 0.125, 0.3284], ["Sb", 0.875, 0.375, 0.3284], ["Sb", 0.625, 0.625, 0.3284], ["Sb", 0.875, 0.875, 0.3284], ["Ga", 0.0, 0.0, 0.2814], ["Ga", 0.25, 0.25, 0.2814], ["Ga", 0.0, 0.5, 0.2814], ["Ga", 0.25, 0.75, 0.2814], ["Ga", 0.5, 0.0, 0.2814], ["Ga", 0.75, 0.25, 0.2814], ["Ga", 0.5, 0.5, 0.2814], ["Ga", 0.75, 0.75, 0.2814], ["Sb", 0.125, 0.375, 0.2345], ["Sb", 0.375, 0.125, 0.2345], ["Sb", 0.125, 0.875, 0.2345], ["Sb", 0.375, 0.625, 0.2345], ["Sb", 0.625, 0.375, 0.2345], ["Sb", 0.875, 0.125, 0.2345], ["Sb", 0.625, 0.875, 0.2345], ["Sb", 0.875, 0.625, 0.2345], ["Ga", 0.0, 0.25, 0.1876], ["Ga", 0.25, 0.0, 0.1876], ["Ga", 0.0, 0.75, 0.1876], ["Ga", 0.25, 0.5, 0.1876], ["Ga", 0.5, 0.25, 0.1876], ["Ga", 0.75, 0.0, 0.1876], ["Ga", 0.5, 0.75, 0.1876], ["Ga", 0.75, 0.5, 0.1876], ["Sb", 0.125, 0.125, 0.1407], ["Sb", 0.375, 0.375, 0.1407], ["Sb", 0.125, 0.625, 0.1407], ["Sb", 0.375, 0.875, 0.1407], ["Sb", 0.625, 0.125, 0.1407], ["Sb", 0.875, 0.375, 0.1407], ["Sb", 0.625, 0.625, 0.1407], ["Sb", 0.875, 0.875, 0.1407], ["Ga", 0.0004, 0.9973, 0.0932], ["Ga", 0.2449, 0.2541, 0.0933], ["Ga", 0.9878, 0.5174, 0.0939], ["Ga", 0.2493, 0.7461, 0.0935], ["Ga", 0.4976, 0.012, 0.0929], ["Ga", 0.753, 0.2427, 0.0915], ["Ga", 0.5181, 0.4844, 0.0939], ["Ga", 0.7548, 0.7477, 0.0919], ["Sb", 0.1236, 0.3978, 0.0521], ["Sb", 0.3613, 0.1175, 0.0432], ["Sb", 0.1074, 0.8516, 0.0435], ["Sb", 0.3919, 0.618, 0.0548], ["Sb", 0.6297, 0.3627, 0.0365], ["Sb", 0.8639, 0.1036, 0.0472], ["Sb", 0.6414, 0.8965, 0.047], ["Sb", 0.85, 0.6105, 0.041], ["Ga", 0.0222, 0.2271, 0.0242], ["Ga", 0.279, 0.9341, 0.0085], ["Ga", 0.9511, 0.7504, 0.9914], ["Ga", 0.2703, 0.5021, 0.0063], ["Ga", 0.4498, 0.2747, 0.996], ["Ga", 0.7479, 0.9408, 0.9749], ["Ga", 0.4929, 0.7725, 0.0143], ["Ga", 0.7541, 0.4494, 0.9718], ["Al", 0.2654, 0.733, 0.7435], ["O", 0.8444, 0.654, 0.7068], ["O", 0.6605, 0.1519, 0.5217], ["O", 0.1574, 0.8556, 0.5998], ["O", 0.6888, 0.5733, 0.9606], ["O", 0.4747, 0.5774, 0.6867], ["O", 0.5309, 0.9638, 0.793], ["O", 0.3836, 0.6089, 0.6038], ["O", 0.6604, 0.9297, 0.9264], ["O", 0.8944, 0.882, 0.9679], ["O", 0.2231, 0.8389, 0.5152], ["O", 0.891, 0.4948, 0.6451], ["O", 0.6242, 0.1658, 0.8982], ["O", 0.7445, 0.925, 0.7696], ["O", 0.5287, 0.7978, 0.7187], ["O", 0.6437, 0.532, 0.8193], ["O", 0.1261, 0.9253, 0.7716], ["Al", 0.7994, 0.5894, 0.7542], ["Al", 0.8421, 0.4331, 0.5426], ["Al", 0.656, 0.3106, 0.8954], ["O", 0.4712, 0.0168, 0.9339], ["Al", 0.5727, 0.6487, 0.8406], ["O", 0.8222, 0.2797, 0.7668], ["Al", 0.4724, 0.8812, 0.6759], ["Al", 0.622, 0.3419, 0.6375], ["O", 0.4495, 0.4635, 0.7588], ["O", 0.5512, 0.4035, 0.8989], ["O", 0.148, 0.4427, 0.6919], ["O", 0.6886, 0.1998, 0.699], ["O", 0.8714, 0.1485, 0.5561], ["O", 0.0713, 0.3298, 0.6231], ["O", 0.2517, 0.0685, 0.731], ["O", 0.0194, 0.6779, 0.8276], ["Al", 0.4517, 0.7333, 0.5946], ["O", 0.4676, 0.0265, 0.5173], ["O", 0.6295, 0.1424, 0.8041], ["Al", 0.9416, 0.9932, 0.9358], ["Al", 0.2555, 0.5406, 0.5754], ["O", 0.1506, 0.354, 0.844], ["O", 0.4645, 0.1614, 0.7478], ["O", 0.1066, 0.2041, 0.5637], ["Al", 0.7863, 0.5361, 0.6756], ["Al", 0.4961, 0.4055, 0.5596], ["O", 0.6383, 0.3554, 0.7633], ["Al", 0.5338, 0.1274, 0.5481], ["O", 0.9661, 0.0716, 0.7239], ["O", 0.1932, 0.5251, 0.6248], ["Al", 0.1393, 0.3795, 0.7404], ["O", 0.0658, 0.6821, 0.6777], ["O", 0.0626, 0.4795, 0.7705], ["Al", 0.8688, 0.909, 0.8533], ["O", 0.7567, 0.3283, 0.5243], ["Al", 0.292, 0.0854, 0.8523], ["Al", 0.7056, 0.2658, 0.7984], ["Al", 0.2427, 0.0469, 0.677], ["O", 0.5222, 0.2521, 0.6571], ["O", 0.0025, 0.7523, 0.5417], ["O", 0.8316, 0.4557, 0.7244], ["Al", 0.1976, 0.3882, 0.6438], ["Al", 0.5184, 0.8849, 0.9295], ["O", 0.5498, 0.0139, 0.6782], ["Al", 0.6723, 0.9998, 0.8031], ["Al", 0.4474, 0.499, 0.8956], ["Al", 0.1398, 0.6426, 0.9318], ["O", 0.8144, 0.0609, 0.939], ["O", 0.0811, 0.0366, 0.9366], ["O", 0.5396, 0.4379, 0.6113], ["O", 0.3834, 0.8505, 0.575], ["O", 0.1273, 0.9442, 0.6837], ["O", 0.2683, 0.6278, 0.7046], ["Al", 0.9047, 0.3104, 0.9316], ["O", 0.3514, 0.4075, 0.6591], ["Al", 0.1957, 0.4688, 0.8667], ["O", 0.2231, 0.5669, 0.8286], ["Al", 0.4369, 0.5152, 0.6397], ["O", 0.4265, 0.1439, 0.8563], ["O", 0.5537, 0.5005, 0.5259], ["O", 0.5678, 0.0633, 0.5931], ["Al", 0.2811, 0.8394, 0.8758], ["O", 0.9647, 0.2711, 0.8866], ["O", 0.0193, 0.0485, 0.6127], ["O", 0.9856, 0.2373, 0.9665], ["O", 0.8518, 0.4916, 0.7958], ["O", 0.2276, 0.7384, 0.9115], ["Al", 0.0983, 0.2512, 0.8722], ["O", 0.627, 0.6766, 0.8867], ["O", 0.6771, 0.6357, 0.6589], ["Al", 0.0452, 0.3417, 0.5638], ["O", 0.6275, 0.6417, 0.4798], ["Al", 0.0777, 0.8197, 0.8082], ["O", 0.1457, 0.7178, 0.7718], ["O", 0.9618, 0.9811, 0.8829], ["O", 0.8201, 0.7013, 0.7888], ["Al", 0.8231, 0.8927, 0.6219], ["O", 0.7258, 0.3357, 0.847], ["O", 0.7187, 0.2542, 0.6127], ["Al", 0.6607, 0.625, 0.5345], ["Al", 0.0052, 0.1924, 0.7033], ["O", 0.2716, 0.0182, 0.5525], ["Al", 0.3521, 0.92, 0.5272], ["Al", 0.8503, 0.8364, 0.7693], ["O", 0.3145, 0.4345, 0.8973], ["O", 0.3423, 0.8585, 0.7497], ["O", 0.2406, 0.6084, 0.9676], ["O", 0.0187, 0.302, 0.7383], ["Al", 0.3065, 0.3238, 0.9324], ["Al", 0.7106, 0.0477, 0.9011], ["Al", 0.5411, 0.1518, 0.6982], ["Al", 0.4857, 0.8323, 0.7713], ["Al", 0.9336, 0.3673, 0.6353], ["O", 0.3224, 0.7851, 0.8296], ["O", 0.3598, 0.8179, 0.986], ["O", 0.682, 0.871, 0.6333], ["O", 0.6923, 0.4103, 0.6759], ["O", 0.7567, 0.3236, 0.934], ["Al", 0.383, 0.2694, 0.6455], ["O", 0.2776, 0.2268, 0.5177], ["O", 0.508, 0.7733, 0.6419], ["O", 0.898, 0.2512, 0.6681], ["Al", 0.1114, 0.1668, 0.9566], ["O", 0.3439, 0.9302, 0.6581], ["Al", 0.2825, 0.9394, 0.6034], ["Al", 0.3238, 0.1936, 0.733], ["O", 0.2106, 0.649, 0.549], ["O", 0.2668, 0.983, 0.8883], ["Al", 0.9231, 0.3935, 0.7627], ["O", 0.906, 0.4522, 0.9484], ["Al", 0.1574, 0.5822, 0.6733], ["O", 0.8694, 0.9206, 0.5714], ["Al", 0.3828, 0.5532, 0.7281], ["Al", 0.2606, 0.9683, 0.7674], ["Al", 0.753, 0.2151, 0.5601], ["Al", 0.0655, 0.9214, 0.6352], ["O", 0.807, 0.7437, 0.602], ["O", 0.3646, 0.6518, 0.7679], ["O", 0.7707, 0.5479, 0.5489], ["O", 0.1637, 0.4164, 0.5547], ["Al", 0.1734, 0.1058, 0.5301], ["O", 0.45, 0.6005, 0.9354], ["O", 0.4215, 0.2373, 0.9381], ["Al", 0.6337, 0.0045, 0.6326], ["O", 0.4929, 0.2636, 0.5583], ["O", 0.9412, 0.8806, 0.8081], ["Al", 0.5823, 0.4859, 0.7709], ["Al", 0.0393, 0.9541, 0.7276], ["O", 0.0462, 0.0168, 0.5257], ["O", 0.9482, 0.8381, 0.73], ["O", 0.9405, 0.8551, 0.6502], ["Al", 0.2712, 0.3201, 0.5577], ["Al", 0.1391, 0.7693, 0.5528], ["Al", 0.7352, 0.3351, 0.7219], ["O", 0.3349, 0.3793, 0.9815], ["Al", 0.949, 0.0379, 0.565], ["O", 0.1551, 0.1133, 0.4742], ["O", 0.8567, 0.5567, 0.8715], ["Al", 0.8705, 0.7776, 0.555], ["O", 0.7626, 0.752, 0.5201], ["Al", 0.1052, 0.596, 0.7975], ["Al", 0.4766, 0.0997, 0.7996], ["O", 0.7746, 0.0428, 0.639], ["O", 0.1483, 0.1219, 0.8554], ["O", 0.5859, 0.6963, 0.5742], ["Al", 0.345, 0.6488, 0.8211], ["O", 0.5606, 0.7717, 0.963], ["O", 0.3935, 0.8717, 0.4766], ["O", 0.5445, 0.7396, 0.8031], ["O", 0.4428, 0.5794, 0.8506], ["Al", 0.1204, 0.1638, 0.6191], ["Al", 0.669, 0.7324, 0.6184], ["O", 0.1507, 0.156, 0.0067], ["O", 0.1856, 0.2502, 0.9216], ["O", 0.841, 0.7829, 0.8719], ["O", 0.9679, 0.4209, 0.5149], ["O", 0.9077, 0.3585, 0.5818], ["O", 0.1343, 0.8688, 0.8544], ["O", 0.0951, 0.5312, 0.9005], ["O", 0.256, 0.3065, 0.7487], ["O", 0.2246, 0.0613, 0.6236], ["Al", 0.3508, 0.7143, 0.942], ["Al", 0.9501, 0.5525, 0.9141], ["Al", 0.9467, 0.7447, 0.688], ["Al", 0.7678, 0.4758, 0.8387], ["Al", 0.593, 0.6493, 0.9359], ["Al", 0.8797, 0.6812, 0.8396], ["O", 0.3571, 0.4359, 0.5598], ["O", 0.3514, 0.1676, 0.6802], ["O", 0.7481, 0.9981, 0.8515], ["O", 0.4116, 0.8119, 0.9059], ["O", 0.0013, 0.6701, 0.9442], ["Al", 0.5838, 0.6671, 0.6991], ["O", 0.3306, 0.0491, 0.8027], ["Al", 0.4813, 0.1348, 0.9074], ["O", 0.1255, 0.1783, 0.674], ["Al", 0.1119, 0.9931, 0.8815], ["Al", 0.78, 0.1755, 0.6558], ["O", 0.27, 0.2764, 0.6109], ["O", 0.6528, 0.5872, 0.7398]]}, "structure_after_r2scan": {"lattice_angstrom": [[12.272, 0.0, 0.0], [0.0, 12.272, 0.0], [0.0, 0.0, 32.703]], "sites_fractional": [["Ga", 0.0269, 0.0221, 0.4689], ["Ga", 0.245, 0.2242, 0.4621], ["Ga", 0.0022, 0.4817, 0.4676], ["Ga", 0.2631, 0.7837, 0.4661], ["Ga", 0.4847, 0.981, 0.4639], ["Ga", 0.7128, 0.242, 0.4792], ["Ga", 0.5292, 0.5268, 0.4699], ["Ga", 0.7348, 0.7382, 0.4654], ["Sb", 0.1352, 0.3734, 0.4214], ["Sb", 0.3833, 0.122, 0.4166], ["Sb", 0.1176, 0.8773, 0.4192], ["Sb", 0.3717, 0.6257, 0.4276], ["Sb", 0.6202, 0.373, 0.4243], ["Sb", 0.8674, 0.133, 0.4315], ["Sb", 0.633, 0.8804, 0.4206], ["Sb", 0.8802, 0.6212, 0.4249], ["Ga", 0.9943, 0.2479, 0.3778], ["Ga", 0.2477, 0.9989, 0.3737], ["Ga", 0.9983, 0.7467, 0.3747], ["Ga", 0.2557, 0.5056, 0.3758], ["Ga", 0.5029, 0.2534, 0.3735], ["Ga", 0.7584, 0.0093, 0.3766], ["Ga", 0.4985, 0.7493, 0.3775], ["Ga", 0.7518, 0.4971, 0.3766], ["Sb", 0.125, 0.125, 0.3284], ["Sb", 0.375, 0.375, 0.3284], ["Sb", 0.125, 0.625, 0.3284], ["Sb", 0.375, 0.875, 0.3284], ["Sb", 0.625, 0.125, 0.3284], ["Sb", 0.875, 0.375, 0.3284], ["Sb", 0.625, 0.625, 0.3284], ["Sb", 0.875, 0.875, 0.3284], ["Ga", 0.0, 0.0, 0.2814], ["Ga", 0.25, 0.25, 0.2814], ["Ga", 0.0, 0.5, 0.2814], ["Ga", 0.25, 0.75, 0.2814], ["Ga", 0.5, 0.0, 0.2814], ["Ga", 0.75, 0.25, 0.2814], ["Ga", 0.5, 0.5, 0.2814], ["Ga", 0.75, 0.75, 0.2814], ["Sb", 0.125, 0.375, 0.2345], ["Sb", 0.375, 0.125, 0.2345], ["Sb", 0.125, 0.875, 0.2345], ["Sb", 0.375, 0.625, 0.2345], ["Sb", 0.625, 0.375, 0.2345], ["Sb", 0.875, 0.125, 0.2345], ["Sb", 0.625, 0.875, 0.2345], ["Sb", 0.875, 0.625, 0.2345], ["Ga", 0.0, 0.25, 0.1876], ["Ga", 0.25, 0.0, 0.1876], ["Ga", 0.0, 0.75, 0.1876], ["Ga", 0.25, 0.5, 0.1876], ["Ga", 0.5, 0.25, 0.1876], ["Ga", 0.75, 0.0, 0.1876], ["Ga", 0.5, 0.75, 0.1876], ["Ga", 0.75, 0.5, 0.1876], ["Sb", 0.125, 0.125, 0.1407], ["Sb", 0.375, 0.375, 0.1407], ["Sb", 0.125, 0.625, 0.1407], ["Sb", 0.375, 0.875, 0.1407], ["Sb", 0.625, 0.125, 0.1407], ["Sb", 0.875, 0.375, 0.1407], ["Sb", 0.625, 0.625, 0.1407], ["Sb", 0.875, 0.875, 0.1407], ["Ga", 0.9988, 0.9977, 0.093], ["Ga", 0.245, 0.253, 0.0931], ["Ga", 0.9872, 0.517, 0.0941], ["Ga", 0.2475, 0.7466, 0.0935], ["Ga", 0.4968, 0.0135, 0.0923], ["Ga", 0.7504, 0.2437, 0.0917], ["Ga", 0.5171, 0.4856, 0.0936], ["Ga", 0.753, 0.7482, 0.092], ["Sb", 0.121, 0.3957, 0.0519], ["Sb", 0.3583, 0.1162, 0.0424], ["Sb", 0.1033, 0.8505, 0.0429], ["Sb", 0.3878, 0.6172, 0.0542], ["Sb", 0.6249, 0.3611, 0.0359], ["Sb", 0.8591, 0.1029, 0.0471], ["Sb", 0.6384, 0.8946, 0.046], ["Sb", 0.8472, 0.6088, 0.0413], ["Ga", 0.0179, 0.2265, 0.0248], ["Ga", 0.2749, 0.9327, 0.0084], ["Ga", 0.9464, 0.75, 0.9916], ["Ga", 0.2656, 0.5011, 0.0063], ["Ga", 0.4425, 0.2736, 0.9954], ["Ga", 0.74, 0.9374, 0.9738], ["Ga", 0.4884, 0.7704, 0.0141], ["Ga", 0.7467, 0.4481, 0.972], ["Al", 0.256, 0.7303, 0.7431], ["O", 0.8355, 0.654, 0.7066], ["O", 0.65, 0.1539, 0.5203], ["O", 0.1477, 0.8571, 0.5994], ["O", 0.6785, 0.5702, 0.9605], ["O", 0.4659, 0.5797, 0.6861], ["O", 0.5226, 0.9631, 0.7927], ["O", 0.3745, 0.611, 0.6034], ["O", 0.6521, 0.9272, 0.9256], ["O", 0.8873, 0.8798, 0.9676], ["O", 0.2142, 0.8417, 0.5144], ["O", 0.8835, 0.4938, 0.6458], ["O", 0.6155, 0.1642, 0.8984], ["O", 0.7355, 0.924, 0.769], ["O", 0.5201, 0.7996, 0.718], ["O", 0.6341, 0.5311, 0.8184], ["O", 0.1171, 0.9239, 0.7711], ["Al", 0.7898, 0.5894, 0.754], ["Al", 0.8365, 0.4321, 0.542], ["Al", 0.6474, 0.3091, 0.8953], ["O", 0.4638, 0.0146, 0.9342], ["Al", 0.5623, 0.647, 0.8397], ["O", 0.8135, 0.2796, 0.7667], ["Al", 0.4612, 0.8827, 0.6748], ["Al", 0.612, 0.3428, 0.6375], ["O", 0.441, 0.4608, 0.757], ["O", 0.542, 0.4017, 0.8989], ["O", 0.1393, 0.4434, 0.6908], ["O", 0.6809, 0.2003, 0.6986], ["O", 0.8586, 0.1468, 0.556], ["O", 0.0648, 0.3266, 0.6234], ["O", 0.2425, 0.0681, 0.7306], ["O", 0.0096, 0.677, 0.8273], ["Al", 0.4431, 0.7349, 0.5939], ["O", 0.458, 0.0273, 0.5168], ["O", 0.6203, 0.1421, 0.8033], ["Al", 0.9331, 0.9916, 0.9354], ["Al", 0.2467, 0.543, 0.5742], ["O", 0.1398, 0.3521, 0.8442], ["O", 0.4549, 0.16, 0.7469], ["O", 0.0943, 0.2024, 0.5636], ["Al", 0.777, 0.5364, 0.6753], ["Al", 0.4887, 0.4088, 0.5585], ["O", 0.6296, 0.3549, 0.7631], ["Al", 0.523, 0.1302, 0.5467], ["O", 0.9559, 0.0714, 0.7259], ["O", 0.1842, 0.527, 0.6237], ["Al", 0.1289, 0.3798, 0.7392], ["O", 0.0566, 0.6834, 0.6768], ["O", 0.0529, 0.4789, 0.7699], ["Al", 0.8598, 0.9085, 0.8527], ["O", 0.7497, 0.3279, 0.5245], ["Al", 0.2835, 0.0818, 0.8519], ["Al", 0.697, 0.2653, 0.798], ["Al", 0.2273, 0.0534, 0.6763], ["O", 0.5126, 0.2532, 0.6579], ["O", 0.9939, 0.7536, 0.5411], ["O", 0.8213, 0.4559, 0.7243], ["Al", 0.1901, 0.3904, 0.6423], ["Al", 0.51, 0.8824, 0.929], ["O", 0.5403, 0.0152, 0.6771], ["Al", 0.6638, 0.9999, 0.8024], ["Al", 0.4383, 0.4972, 0.8951], ["Al", 0.1312, 0.6402, 0.9322], ["O", 0.805, 0.0579, 0.939], ["O", 0.0725, 0.0347, 0.9364], ["O", 0.5293, 0.4381, 0.611], ["O", 0.3743, 0.8519, 0.5749], ["O", 0.1156, 0.9452, 0.6833], ["O", 0.2591, 0.6278, 0.7034], ["Al", 0.8961, 0.3072, 0.9321], ["O", 0.3432, 0.4119, 0.6598], ["Al", 0.1859, 0.4664, 0.8667], ["O", 0.2123, 0.5647, 0.8288], ["Al", 0.4281, 0.5181, 0.6392], ["O", 0.4179, 0.1402, 0.8562], ["O", 0.5507, 0.5014, 0.5254], ["O", 0.5616, 0.0701, 0.592], ["Al", 0.2706, 0.8366, 0.8759], ["O", 0.9564, 0.2653, 0.8874], ["O", 0.0057, 0.0474, 0.6124], ["O", 0.9775, 0.235, 0.9673], ["O", 0.8426, 0.492, 0.7957], ["O", 0.2171, 0.7391, 0.9127], ["Al", 0.0897, 0.2483, 0.8722], ["O", 0.6175, 0.673, 0.8858], ["O", 0.6684, 0.6369, 0.6586], ["Al", 0.0383, 0.3409, 0.5624], ["O", 0.6223, 0.6427, 0.4791], ["Al", 0.0687, 0.818, 0.8078], ["O", 0.1363, 0.7161, 0.7716], ["O", 0.9525, 0.9803, 0.8826], ["O", 0.8109, 0.7013, 0.7886], ["Al", 0.8127, 0.893, 0.621], ["O", 0.7165, 0.3355, 0.8468], ["O", 0.7085, 0.2558, 0.6123], ["Al", 0.6553, 0.6262, 0.5338], ["Al", 0.9932, 0.1905, 0.7037], ["O", 0.2632, 0.0191, 0.5523], ["Al", 0.3438, 0.9211, 0.527], ["Al", 0.8415, 0.8356, 0.7687], ["O", 0.305, 0.4329, 0.8973], ["O", 0.3332, 0.8557, 0.7499], ["O", 0.2336, 0.606, 0.9674], ["O", 0.0078, 0.3034, 0.7367], ["Al", 0.2983, 0.3221, 0.9323], ["Al", 0.7017, 0.0461, 0.9006], ["Al", 0.5349, 0.1521, 0.6982], ["Al", 0.4779, 0.8323, 0.7705], ["Al", 0.9275, 0.3675, 0.635], ["O", 0.3114, 0.7805, 0.8302], ["O", 0.3529, 0.8147, 0.9867], ["O", 0.6711, 0.8729, 0.631], ["O", 0.6822, 0.4113, 0.6757], ["O", 0.748, 0.3211, 0.9342], ["Al", 0.3743, 0.2738, 0.6461], ["O", 0.2671, 0.2275, 0.5178], ["O", 0.4986, 0.7745, 0.6413], ["O", 0.8896, 0.2501, 0.6673], ["Al", 0.1034, 0.1644, 0.9567], ["O", 0.3339, 0.9337, 0.6571], ["Al", 0.2728, 0.9423, 0.6033], ["Al", 0.3135, 0.194, 0.7326], ["O", 0.2016, 0.6511, 0.5477], ["O", 0.258, 0.9803, 0.8881], ["Al", 0.9134, 0.3941, 0.7622], ["O", 0.8973, 0.4499, 0.9483], ["Al", 0.1482, 0.5832, 0.6722], ["O", 0.8592, 0.9197, 0.5706], ["Al", 0.3729, 0.5506, 0.7267], ["Al", 0.2515, 0.967, 0.7664], ["Al", 0.7407, 0.214, 0.5598], ["Al", 0.0548, 0.9212, 0.6347], ["O", 0.7978, 0.7432, 0.6018], ["O", 0.3522, 0.6463, 0.7675], ["O", 0.7666, 0.5484, 0.5474], ["O", 0.1568, 0.4163, 0.5546], ["Al", 0.1649, 0.1069, 0.5302], ["O", 0.441, 0.5989, 0.9348], ["O", 0.4125, 0.2344, 0.9381], ["Al", 0.6241, 0.0064, 0.6313], ["O", 0.4812, 0.2669, 0.5558], ["O", 0.932, 0.8795, 0.8076], ["Al", 0.5728, 0.4853, 0.7698], ["Al", 0.0294, 0.9538, 0.7275], ["O", 0.0372, 0.0172, 0.5254], ["O", 0.9397, 0.837, 0.7296], ["O", 0.9294, 0.8556, 0.6499], ["Al", 0.2687, 0.3239, 0.5567], ["Al", 0.1304, 0.7717, 0.552], ["Al", 0.726, 0.3356, 0.7216], ["O", 0.3282, 0.3772, 0.9815], ["Al", 0.9382, 0.0374, 0.5641], ["O", 0.1493, 0.1117, 0.4742], ["O", 0.8469, 0.5558, 0.8716], ["Al", 0.862, 0.7763, 0.5549], ["O", 0.7541, 0.7519, 0.52], ["Al", 0.0952, 0.5949, 0.7973], ["Al", 0.4673, 0.0986, 0.7988], ["O", 0.7651, 0.0435, 0.6385], ["O", 0.1403, 0.1199, 0.8553], ["O", 0.5774, 0.6961, 0.5736], ["Al", 0.3342, 0.6455, 0.8207], ["O", 0.554, 0.7699, 0.9625], ["O", 0.388, 0.869, 0.4772], ["O", 0.5328, 0.7381, 0.8025], ["O", 0.4332, 0.5766, 0.8498], ["Al", 0.104, 0.163, 0.6188], ["Al", 0.6592, 0.733, 0.6177], ["O", 0.1446, 0.1538, 0.0066], ["O", 0.177, 0.2487, 0.9217], ["O", 0.833, 0.7828, 0.8719], ["O", 0.9623, 0.4149, 0.5138], ["O", 0.9027, 0.3603, 0.5817], ["O", 0.1241, 0.8673, 0.8543], ["O", 0.0859, 0.5294, 0.9006], ["O", 0.2442, 0.3058, 0.7489], ["O", 0.2114, 0.064, 0.6227], ["Al", 0.3418, 0.7126, 0.9422], ["Al", 0.9411, 0.5508, 0.9141], ["Al", 0.937, 0.7447, 0.6873], ["Al", 0.758, 0.4755, 0.8383], ["Al", 0.5843, 0.6473, 0.9352], ["Al", 0.8702, 0.6809, 0.8395], ["O", 0.3504, 0.4425, 0.5571], ["O", 0.335, 0.1729, 0.6796], ["O", 0.739, 0.9973, 0.8509], ["O", 0.4022, 0.8102, 0.9061], ["O", 0.9925, 0.6668, 0.9449], ["Al", 0.5748, 0.6687, 0.6986], ["O", 0.3219, 0.0471, 0.8022], ["Al", 0.4726, 0.1325, 0.9072], ["O", 0.112, 0.1728, 0.6741], ["Al", 0.103, 0.9915, 0.8812], ["Al", 0.771, 0.1763, 0.6549], ["O", 0.2667, 0.2832, 0.6098], ["O", 0.6435, 0.5875, 0.7392]]}, "definitions": "The barrier for holes is the channel's valence edge less the insulator's, and that for electrons is the insulator's conduction edge less the channel's. By our own rule, the glass's valence edge passes over one filled level for every 20 anions, which in oxides usually puts it 0.2 to 0.7 eV under the highest, and with nitrogen can put it further. Its conduction edge passes over up to as many empty levels that are spread over fewer than ten atoms.", "run_times": ["r²SCAN and HSE06 on the channel's crystal in our DFT code (8 atoms): 64 s on 16 vCPUs (AMD EPYC).", "melt, quench and vibrations of the glass with PET-MAD, 6 runs (125 atoms): 1,840 to 2,189 s each on 4 vCPUs (Intel Xeon).", "r²SCAN relaxation of the glass in our DFT code, 6 runs (125 atoms): 111 to 282 s each on 16 vCPUs (AMD EPYC, Intel Xeon).", "levels of the glass in our DFT code, once with HSE06 and twice with dielectric-dependent PBE0, 6 runs (125 atoms): 141 to 354 s each on 16 vCPUs (AMD EPYC, Intel Xeon).", "melt and quench of the insulator on the channel with PET-MAD, 10 runs (285 atoms): 723 to 1,754 s each on 16 vCPUs (AMD EPYC, Intel Xeon).", "r²SCAN relaxation of the stack in our DFT code, 10 runs (285 atoms): 217 to 1,145 s each on 16 vCPUs (AMD EPYC, Intel Xeon)."]}